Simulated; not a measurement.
{"step": "CH2C(CH)CH2* → CH2C(C)CH2* + H*", "face": "RuAl(100)", "about": "Part of a network of reactions for the thermal atomic layer deposition of RuAl on itself. The slab was cut from the crystal at rev-vdW-DF2's lattice (a = 2.993 Å), and is 8.8 Å thick, with its lowest 57% of atoms held and Al outermost. In rev-vdW-DF2 it had the lowest surface energy of 8 endings of 5 low-index faces that aren't polar, each in its smallest cell, at chemical potentials midway between those of the film's equilibria with its two neighbouring solids. In rev-vdW-DF2's tests of this slab with Cl, CO and an adatom, a finer k-mesh than the energies' moved an energy of adsorption by up to 0.02 eV (0.9%), a wider cell (where the site was the same) by 0.02 eV (0.9%), and more held layers by 0.02 eV (1.2%), where the percentages are of those energies' mean size.", "method": "Plane-wave PAW DFT in our DFT code. rev-vdW-DF2 made the structures and vibrations, from starts that learned potentials proposed, and r²SCAN+rVV10, optB88-vdW and RPBE are single points on those structures. optB88-vdW is close kin to rev-vdW-DF2, so their agreement shows little, and RPBE has no dispersion, so it binds large fragments too weakly. A star marks what is adsorbed. Each fragment is alone in its cell on a clean face, where a film that grows is crowded and rough. Energies are electronic, with no zero-point energy unless they say so. The slab is Al48Ru36, with its lowest 48 atoms held, in a cell of 1.07 nm² by 25 Å, with a dipole correction. Its k-mesh is 2×2 shifted for structures and 3×3 for energies, which are extrapolated from a Gaussian smearing of 0.2 eV. Each energy had a search for lower electronic states. rev-vdW-DF2's also tested for a magnet, and the other methods have spin only where it found one. Wavenumbers are with the slab held still, so by the reduced mass the stretch of a bond to one of its atoms is too low, by up to about half where that atom is much the lighter. Reactants and products are each at their lowest found, and apart, from runs that aren't among those timed here. Atoms count as bonded within 1.22 times the sum of their covalent radii plus 0.1 Å, and hollows of different stacking aren't told apart.", "search": "The learned potential PET-MAD began 18 scans and 40 guesses with the bonds half made, and refined the lowest, which it also tried at 24 other places. Another learned potential climbed from 32 copies of the lowest tops. DFT tried 4 of the lowest paths, and a lower one may exist. Moves between sites and conformers are taken to be faster than the step. One calculator jumped between all these structures, which is the likely cause of any warning on its trajectory's energy.", "known_errors": ["Against 15 barriers of small molecules on Ru, Rh, Ir and NiAl, derived from measurements (three are those of functionals that match molecular beams, one of them RPBE), the mean absolute error was 0.41 eV (46% of the mean size) in rev-vdW-DF2, 0.50 (55%) in r²SCAN+rVV10, 0.35 (39%) in optB88-vdW and 0.16 (18%) in RPBE. On average rev-vdW-DF2 put the 7 from the gas 0.56 eV (77%) too low, the 5 splittings on the surface 0.29 eV (31%) too low and the 3 recombinations 0.28 eV (22%) too high. In rev-vdW-DF2, 29 differences between them of over 0.2 eV (0.87 on average) were 58% off, and 86% had the right sign. So rev-vdW-DF2 missed our pass mark (0.2 eV and 25%, with differences under 50% off and 85% right in sign). RPBE met it. Trends between faces are barely tested. No measured case had a halogen, a precursor or a large ligand, or was on Mo or a silicide.", "A random 162 steps were searched again on PET-MAD alone, about three times as hard and from another seed. In rev-vdW-DF2 its top was over 0.1 eV lower (about 14% of a typical barrier) in 24, and that much higher in 11. Only 10 of the lower ones were converged saddles that lead to the products, and those were at most 0.5 eV lower.", "As a test of the program alone, VASP made r²SCAN+rVV10 single points on the same structures for 1099 steps of smaller fragments without spin. Its barriers differed from our DFT code's by a mean 0.004 eV (0.6% of their mean size), and by at most 0.03."], "outcome": "The top is a saddle that was converged on DFT's forces, with a negative curvature along its mode. DFT relaxations from its two sides gave the structures before and after it. Those could stop at 0.05 eV/Å, so either may be a shelf and no true minimum.", "top_above_the_reactants_eV": {"rev-vdW-DF2": 1.3, "r²SCAN+rVV10": 1.29, "optB88-vdW": 1.35, "RPBE": 1.43, "range": "0.14 eV, 10% of their mean size (0.06 eV without RPBE)"}, "reaction_energy_eV": {"rev-vdW-DF2": 0.48, "r²SCAN+rVV10": 0.59, "optB88-vdW": 0.44, "RPBE": 0.51, "range": "0.15 eV, 30% of their mean size (0.15 eV without RPBE)", "signs": "agree"}, "rates": {"about": "By transition-state theory, at kT/h over the highest in free energy of the top and the two sides, with no tunnelling, diffusion or count of equivalent paths. Where two fragments meet, a constant is per site, and is to be multiplied by both coverages. The adsorbate's atoms vibrate harmonically on a rigid slab, with imaginary modes and those under 50 cm⁻¹ raised to that, which understates the entropy of what is loosely bound.", "°C": [200, 300, 400], "forward": {"rev-vdW-DF2_zero_point_change_to_the_top_eV": -0.13, "rev-vdW-DF2_prefactor_over_the_top_at_300_°C_per_s": "6.2e+12", "log10_rate_constant_per_s": {"rev-vdW-DF2": [0.2, 2.5, 4.0], "r²SCAN+rVV10": [0.3, 2.6, 4.1], "optB88-vdW": [-0.3, 2.0, 3.6], "RPBE": [-1.2, 1.3, 3.0], "range": [1.5, 1.3, 1.1], "range_without_RPBE": [0.6, 0.6, 0.5]}}, "backward": {"rev-vdW-DF2_zero_point_change_to_the_top_eV": -0.04, "rev-vdW-DF2_prefactor_over_the_top_at_300_°C_per_s": "8.6e+12", "log10_rate_constant_per_s": {"rev-vdW-DF2": [4.5, 6.0, 7.1], "r²SCAN+rVV10": [5.8, 7.1, 8.0], "optB88-vdW": [3.5, 5.2, 6.4], "RPBE": [3.4, 5.1, 6.3], "range": [2.4, 2.0, 1.7], "range_without_RPBE": [2.3, 1.9, 1.6]}}}, "in_rev-vdW-DF2": {"apart": {"CH2C(CH)CH2*": "C to 2 Al; C to 1 Al (×2)", "CH2C(C)CH2*": "C to 2 Al and 1 Ru; C to 1 Al (×2)", "H*": "H to 1 Al"}, "along_the_path": {"before": {"eV_against_the_top_on_the_structures_mesh": -1.26, "parting_C1–H2_Å": 1.11, "bonded": "C to 2 Al; C to 1 Al (×2)"}, "top": {"eV_against_the_top_on_the_structures_mesh": 0.0, "parting_C1–H2_Å": 2.03, "bonded": "C to 2 Al and 1 Ru; H to 1 Al; C to 1 Al (×3)"}, "after": {"eV_against_the_top_on_the_structures_mesh": -0.08, "parting_C1–H2_Å": 2.64, "bonded": "C to 3 Al and 1 Ru; H to 1 Al; C to 1 Al (×3)"}}, "at_the_top": {"bonds_to_the_slab_Å": {"C1–Al(s)": [1.96, 2.26], "C1–Ru(s)": [2.12], "H2–Al(s)": [1.65], "C3–Al(s)": [2.53], "C4–Al(s)": [2.09], "C7–Al(s)": [2.1]}, "own_bonds_Å": {"C1–C3": 1.45, "C3–C4": 1.44, "C4–H5": 1.1, "C4–H6": 1.09, "C3–C7": 1.43, "C7–H8": 1.09, "C7–H9": 1.1}, "bader_charge_e": -2.67, "bader_charges_e": {"C1": -1.08, "H2": -0.58, "C3": -0.04, "C4": -0.52, "H5": 0.02, "H6": 0.01, "C7": -0.51, "H8": 0.01, "H9": 0.04}, "work_function_eV": {"clean": 3.36, "with_it": 3.78}, "d_band_centre_of_the_bonded_atoms_when_clean_eV": -1.24, "largest_move_of_a_slab_atom_Å": 0.24, "wavenumbers_cm-1": "504i 151 195 268 321 348 380 487 549 595 609 640 686 791 872 923 990 1018 1263 1283 1402 1416 1638 2992 3000 3069 3074", "structure_Å": "C1 0.00 0.00 1.01; H2 -1.85 -0.09 1.83; C3 0.48 0.97 1.97; C4 1.90 0.89 2.25; H5 2.26 -0.12 2.47; H6 2.31 1.66 2.91; C7 -0.28 2.15 2.26; H8 0.16 2.85 2.98; H9 -1.35 1.97 2.41; Ru(s) 0.04 0.49 -1.05; Al(s) -2.11 0.02 0.21; Al(s) 0.46 -1.70 0.15; Al(s) 2.28 0.95 0.19; Al(s) -0.35 2.67 0.22"}}, "run_times": ["a search for a fragment's poses with the learned potential PET-MAD (93 atoms): 343 s on 16 vCPUs (AMD EPYC).", "a search for a step's saddles with the learned potential PET-MAD (93 atoms): 701 s on 16 vCPUs (AMD EPYC).", "rev-vdW-DF2 search for a saddle and its ends in our DFT code, with the learned potential PET-MAD choosing the steps, 2 runs (93 atoms): 429 to 719 s each on 16 vCPUs (AMD EPYC).", "rev-vdW-DF2 relaxation of a slab in our DFT code (84 atoms): 28 s on 16 vCPUs (AMD EPYC).", "rev-vdW-DF2 single point on a slab in our DFT code, with a search for lower electronic states, 3 runs (84 to 93 atoms): 19 to 310 s each on 16 vCPUs (AMD EPYC).", "r²SCAN+rVV10 single point on a slab in our DFT code, with a search for lower electronic states, 2 runs (84 to 93 atoms): 89 to 167 s each on 16 vCPUs (AMD EPYC).", "optB88-vdW single point on a slab in our DFT code, with a search for lower electronic states, 2 runs (84 to 93 atoms): 42 to 71 s each on 16 vCPUs (AMD EPYC).", "RPBE single point on a slab in our DFT code, with a search for lower electronic states, 2 runs (84 to 93 atoms): 21 to 44 s each on 16 vCPUs (AMD EPYC).", "searches for saddles and their ends with a learned potential, and not DFT (93 atoms): 31 s on one shared H100.", "rev-vdW-DF2 force constants of an adsorbate by finite differences in our DFT code, 2 runs (93 atoms): 329 to 432 s each on 16 vCPUs (AMD EPYC)."]}